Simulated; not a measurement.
{"formula": "SrAg2SiS4", "space_group": "I222", "property": "point defect", "of": {"defect": "S vacancy"}, "method": {"name": "r²SCAN supercell at one k-point, searched from several starting structures in PBEsol, corrected for its size, and set against HSE06's band edges", "program": "VASP 6.6.1, with our DFT code for the band edges and the permittivity, and pydefect 0.10.1 for the correction", "known_error": "Seven anion vacancies' levels were 0.6 eV from measured ones on average; formation energies were 0.5 eV off for Schottky and Frenkel pairs, nearly all in halides, and a like calculation of neutral oxygen vacancies was 0.8 eV off."}, "notes": ["Charges from +2 to 0 were calculated, in a supercell of 48 atoms whose images lie 10.2 Å apart. There, at one mean-value k-point, away from Γ, VASP relaxed six defect structures with PBEsol, and then, with r²SCAN, the best at each charge that the defect held. A relaxation stops, often at its first step in the second functional, once it is predicted to gain under 4 meV more in the first or 8 meV in the second, and that gain is counted. One that runs out of steps may have up to 50 meV left. The size correction (after Kumagai and Oba) uses a static permittivity of 10.4 to 14.7 by axis.", "Only the nearest neighbours are listed, so longer bonds may be left out.", "The remaining notes are on the crystal's structure and ground state.", "r²SCAN puts Cu's and Ag's filled d levels too high, so such a compound's gap is typically 0.6 to 1.1 eV too narrow, and can close."], "caution": "Some of these results are doubtful; see the notes after them.", "values": {"host_band_gap_eV": 1.71, "stable_charges": [0], "further_charges_may_be_stable": true, "transition_levels": [], "formation_energy_with_fermi_level_at_valence_band_top_eV": {"0": 1.62}, "formation_energy_with_fermi_level_in_mid_gap_eV": 1.62, "growth_for_these_energies": {"favours_the_defect": "most", "chemical_potentials_from_elements_at_0_K_eV": {"S": -0.66}, "in_equilibrium_with": ["elemental Ag", "solid Sr₂SiS₄ from the Materials Project", "solid SrSi₂S₅ from our own calculations"]}, "opposite_growth": {"chemical_potentials_from_elements_at_0_K_eV": {"S": 0.0}, "in_equilibrium_with": ["elemental S"], "adds_to_formation_energy_eV": 0.65}}, "structure": {"cell": {"a": 6.747, "b": 6.841, "c": 7.626}, "sites": [["Ag", "4i", 0, 0, 0.2966], ["Sr", "2b", 0.5, 0, 0], ["Si", "2d", 0, 0.5, 0], ["S", "8k", 0.1827, 0.3164, 0.8422]], "relaxed_in": "r²SCAN", "starting_structure": "a calculated one, made by putting other elements into a structure from the Materials Project or the Crystallography Open Database and relaxing it with the learned potential PET-OMat"}, "ground_state": {"method": "r²SCAN", "program": "our DFT code", "energy_above_hull_meV_per_atom": 0, "magnetic_order": "none"}, "notes_on_the_results": {"notes": ["Aligned by the mean electrostatic potential, HSE06's valence-band top lies 0.43 eV below r²SCAN's, and its conduction-band bottom 0.15 eV above r²SCAN's, whose gap is 1.13 eV with the supercell's settings. Unless it is said below, a deep level stays put while those edges move, so its depth changes by that edge's shift.", "The defect is neutral at every Fermi level, with no level in the gap.", "At a charge of 0, one Ag atom nearby moves 1.6 Å towards the site, and then has 1 Si at 2.45 Å, 1 S at 2.54 Å, 2 Ag at 3.24 to 3.27 Å and 2 Sr at 3.41 to 3.44 Å.", "No run was made at a negative charge, since the search stops where PBEsol shows no level of the defect's own for more electrons, so such a state isn't ruled out."]}, "run_times": {"this_property": ["Our DFT code, r²SCAN single point (8 atoms, 4×4×4 k-mesh): 5 s on 4 vCPUs (AMD EPYC).", "Our DFT code, HSE06 single point (8 atoms, 96 k-points): 4.3 min on 16 vCPUs (AMD EPYC).", "Our DFT code, r²SCAN single point with band energies (8 atoms, 108 k-points, bands at 4 k-points): 11 s on 4 vCPUs (AMD EPYC).", "Our DFT code, r²SCAN DFPT Γ-point phonons, permittivity and Born charges with their ground state (8 atoms, 96 k-points, further k-points of its own for the field's response): 96 s on 4 vCPUs (Intel Xeon Platinum 8488C).", "pydefect, finite-size charge corrections, 3 runs: 2 to 3 s each on 4 vCPUs (AMD EPYC), summing to 7 s.", "Its runs, timed or not, include those on the perfect crystal, and any on an element, but not those behind its hull of competing phases."]}}